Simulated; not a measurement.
{"formula": "Ba2PaBr8", "space_group": "C2/m", "property": "band gap", "method": {"name": "HSE06, without phonons or spin–orbit coupling", "program": "dft", "known_error": "We have no test on such magnets, and in our tests on four magnetic dioxides of actinides HSE06 missed the measured gap by 0.3 eV on average."}, "notes": ["Spin–orbit coupling, which is left out, splits a partly filled f shell, and may change this gap markedly.", "Coordinates of k are in the reciprocal axes of the conventional cell.", "The remaining notes are on the crystal's structure and ground state.", "Few compounds of Pa have been made, so a missing competing phase is likelier than usual.", "A partly filled 5f shell has several states in r²SCAN, and a calculation can end in one that is up to 0.1 eV per atom above the lowest, with another gap and another ranking of the magnetic orders.", "r²SCAN puts the filled 5f levels of protactinium too high and the empty ones too low, so the real gap may be much wider than r²SCAN's, as it was by 1.5 to 2 eV in our tests of three dioxides.", "r²SCAN+rVV10 can choose the wrong magnetic order, or give one to a crystal that really has none."], "caution": "The crystal's structure or ground state is in some doubt; see the notes after the results.", "values": {"band_gap_eV": 3.19, "gap_type": "direct", "valence_top_at": "zone-boundary point k = (1, 0, −0.5)", "conduction_bottom_at": "zone-boundary point k = (1, 0, −0.5)", "least_direct_gap_eV": 3.19, "band_gap_with_spin_orbit_eV": null}, "structure": {"cell": {"a": 16.085, "b": 6.886, "c": 7.965, "beta": 94.83}, "sites": [["Ba", "4i", 0.1415, 0, 0.5569], ["Pa", "2a", 0, 0, 0], ["Br", "4i", 0.1719, 0, 0.968], ["Br", "4i", 0.3144, 0, 0.414], ["Br", "8j", 0.0193, 0.2576, 0.272]], "relaxed_in": "r²SCAN+rVV10", "starting_structure": "a calculated one from the Alexandria database"}, "ground_state": {"method": "r²SCAN+rVV10", "program": "dft", "energy_above_hull_meV_per_atom": 107, "band_gap_eV": 1.11, "band_gap_with_spin_orbit_eV": 0.99, "magnetic_order": "ferromagnetic", "kind_of_order_is_decided_in_this_method": false}, "notes_on_the_results": {"notes": ["Both edges belong to the majority spin.", "The valence bands are as high at the zone-boundary point k = (0.5, 0.5, −0.5), to within 0.01 eV.", "HSE06 with spin–orbit coupling isn't set up here for magnets. The change that the coupling makes in r²SCAN+rVV10 would leave a gap of 3.07 eV, but what it does to this partly filled shell there needn't hold in HSE06.", "The remaining notes are on the crystal's structure and ground state.", "The ground state's moments on protactinium are the spins alone, without the orbital moments that spin–orbit coupling brings. The real moments on protactinium, and their order, may be quite different, or they may vanish.", "The magnetic order is undecided, since the lowest states are too close to rank with confidence.", "The gap depends on the order: in r²SCAN+rVV10 and on the same k-points, another state, with opposed spins and no net moment, has a gap that is 0.09 eV wider."]}, "run_times": {"this_property": ["HSE06 single point with band energies, 2 runs (11 atoms, 18 k-points, bands at 5 k-points, spin-polarised): 4.0 to 9.1 min each on 16 vCPUs.", "PBEsol+U single point, 2 runs (11 atoms, 6 k-points, spin-polarised): 10 to 20 s each on 4 vCPUs (Intel Xeon).", "PBEsol+U search for the lowest filling of the orbitals (11 atoms, 6 k-points, spin-polarised, light settings): 12 s on 4 vCPUs (Intel Xeon).", "Together these used 3.5 vCPU-hours."]}}